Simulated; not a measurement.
{"formula": "C20H36Cl2CuN12O8", "space_group": "P-1", "property": "effective masses", "method": {"name": "r²SCAN+rVV10 without spin–orbit coupling or phonons, as the bare bands' conductivity masses, averaged over each edge's carriers at 300 K", "program": "The DFT code and BoltzTraP2 26.3.1"}, "notes": ["A carrier's mass is the harmonic mean over directions.", "The distance to the next band is the least at one k-point, among the states within 0.1 eV of the edge.", "A density-of-states mass is that of one band with both spins which would hold as many carriers.", "The moments are held in their order, which a real crystal may have lost at 300 K. Another order, even of nearly the same energy, can halve or double a heavy mass.", "Values are capped at 50 mₑ. A heavier mass is only rough, and the interpolation's noise can make it far too light.", "Coordinates of k are in the reciprocal axes of the conventional cell.", "The remaining notes are on the crystal's structure and ground state.", "Without a U, the gap in r²SCAN+rVV10 of a compound with moments on an open d shell can be several times too narrow.", "r²SCAN+rVV10 can choose the wrong magnetic order, or give one to a crystal that really has none."], "caution": "Some of these results are doubtful; see the notes after them.", "values": {"electron_mass_mₑ": 28, "electron_masses_by_direction_mₑ": {"along a": 9.7, "at 16° from the normal to the ac plane": "over 50", "at 8° from the normal to the ab plane": "over 50"}, "electron_density_of_states_mass_mₑ": 7.6, "effective_density_of_conduction_states_at_300_K_per_cm3": 5.3e+20, "conduction_bottom_at": "zone-boundary point k = (0.5, 0, −0.5)", "distance_to_the_next_conduction_band_of_its_spin_eV": 0.4, "distance_to_the_conduction_bottom_of_the_other_spin_eV": 0.44, "hole_mass_mₑ": 9.2, "hole_masses_by_direction_mₑ": {"along a": 3.1, "at 13° from [01−1]": "over 50", "at 17° from the normal to the ac plane": "over 50"}, "hole_density_of_states_mass_mₑ": 6.3, "effective_density_of_valence_states_at_300_K_per_cm3": 4e+20, "valence_top_at": "zone-boundary point k = (0, 0, 0.5)", "distance_to_the_next_valence_band_of_its_spin_eV": 1.22, "distance_to_the_valence_top_of_the_other_spin_eV": 0.75}, "structure": {"cell": {"a": 7.798, "b": 8.112, "c": 12.248, "alpha": 92.48, "beta": 101.83, "gamma": 111.02}, "sites": [["Cu", "1a", 0, 0, 0], ["C", "2i", 0.0952, 0.2159, 0.8028], ["C", "2i", 0.1819, 0.1995, 0.4864], ["C", "2i", 0.1916, 0.3697, 0.2182], ["C", "2i", 0.2135, 0.3245, 0.4005], ["C", "2i", 0.1993, 0.5, 0.0738], ["C", "2i", 0.2603, 0.1576, 0.8073], ["C", "2i", 0.2778, 0.509, 0.4345], ["C", "2i", 0.2964, 0.6265, 0.3565], ["C", "2i", 0.3634, 0.1555, 0.926], ["C", "2i", 0.3669, 0.8225, 0.3824], ["O", "2i", 0.2236, 0.6803, 0.8283], ["O", "2i", 0.2337, 0.7527, 0.6435], ["O", "2i", 0.3855, 0.564, 0.7217], ["O", "2i", 0.4899, 0.128, 0.2097], ["N", "2i", 0.0555, 0.9082, 0.1513], ["N", "2i", 0.1609, 0.3368, 0.1065], ["N", "2i", 0.1734, 0.2556, 0.2939], ["N", "2i", 0.2477, 0.5511, 0.2479], ["N", "2i", 0.2515, 0.0075, 0.9793], ["N", "2i", 0.2518, 0.6353, 0.1547], ["H", "2i", 0.0334, 0.1561, 0.4898], ["H", "2i", 0.0383, 0.2298, 0.7155], ["H", "2i", 0.1205, 0.0243, 0.206], ["H", "2i", 0.1532, 0.8522, 0.1497], ["H", "2i", 0.1441, 0.3477, 0.8502], ["H", "2i", 0.19, 0.5252, -0.0128], ["H", "2i", 0.2099, 0.0819, 0.4635], ["H", "2i", 0.2133, 0.0264, 0.7584], ["H", "2i", 0.2304, 0.8897, 0.9346], ["H", "2i", 0.2679, 0.2645, 0.5697], ["H", "2i", 0.266, 0.876, 0.3383], ["H", "2i", 0.3114, 0.5588, 0.5226], ["H", "2i", 0.3316, 0.0146, 0.0576], ["H", "2i", 0.3604, 0.2524, 0.7678], ["H", "2i", 0.3919, 0.8569, 0.4727], ["H", "2i", 0.3937, 0.2795, 0.9789], ["H", "2i", 0.4983, 0.145, 0.9241], ["H", "2i", 0.4967, 0.8867, 0.3542], ["Cl", "2i", 0.3383, 0.7167, 0.7455]], "relaxed_in": "r²SCAN+rVV10", "starting_structure": "a measured one from the Crystallography Open Database"}, "ground_state": {"method": "r²SCAN+rVV10", "program": "dft", "energy_above_hull_meV_per_atom": 393, "magnetic_order": "ferromagnetic", "kind_of_order_is_decided_in_this_method": false}, "notes_on_the_results": {"notes": ["Electrons, whose edge lies at the zone-boundary point k = (0.5, 0, −0.5): 9.73 mₑ along a, 350 at 16° from the normal to the ac plane and 2200 at 8° from the normal to the ab plane, with a harmonic mean of 28.3. Their density-of-states mass, that of one band with both spins which would hold as many carriers as all their valleys do, is 7.63 mₑ. At the edge's own wavevector, the next band of its spin lies 0.45 eV higher. Among the states within 0.1 eV of the edge, that vertical distance falls to about 0.40 eV. The other spin's edge lies about 0.44 eV higher.", "Holes, whose edge lies at the zone-boundary point k = (0, 0, 0.5): 3.08 mₑ along a, 1200 at 13° from [01−1] and 6600 at 17° from the normal to the ac plane, with a harmonic mean of 9.22. Their density-of-states mass, that of one band with both spins which would hold as many carriers as all their valleys do, is 6.28 mₑ. At the edge's own wavevector, the next band of its spin lies 1.33 eV lower. Among the states within 0.1 eV of the edge, that vertical distance falls to about 1.22 eV. The other spin's edge lies about 0.75 eV lower.", "HSE06 puts the conduction bottom at Γ, so the electrons' masses may differ from these.", "The gap of these bands, 1.67 eV, is well under HSE06's, 3.59, but HSE06 can overstate the gaps of such compounds, so either may be the nearer.", "The remaining notes are on the crystal's structure and ground state.", "Its volume ends 8% smaller than in the measured structure from which it began. The calculation leaves out thermal and zero-point expansion.", "The magnetic order is undecided, since the lowest states are too close to rank with confidence. The spins lie 7.8 Å or more apart and hardly couple, so they would be paramagnetic at all but the lowest temperatures.", "The gap depends on the order: in r²SCAN+rVV10 and on the same k-points, another state, with opposed spins and no net moment, has a gap that is 0.09 eV wider."], "on_the_method": {"known_error": "We have no test on magnets or on crystals of molecules or on bands as narrow as its electrons' and holes', whose masses depend strongly on the functional, and whose real carriers often hop as small polarons."}}, "run_times": {"this_property": ["r²SCAN+rVV10 single point with band energies, 4 runs (79 atoms, 72 k-points, spin-polarised): from 79 s (bands at 46 k-points) to 7.3 min (bands at 320 k-points) on 16 vCPUs, summing to 21 min.", "BoltzTraP2, band interpolation and Boltzmann transport (79 atoms, 4 bands, 214 irreducible k-points): 2 s on 4 vCPUs (AMD EPYC).", "Together these used 5.7 vCPU-hours."]}}